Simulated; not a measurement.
{"formula": "Ag2Au4Zn", "space_group": "Cmmm", "property": "band gap", "method": {"name": "HSE06, without phonons or spin–orbit coupling", "program": "dft", "known_error": "In our tests HSE06 closed several narrow gaps, of up to 0.3 eV, and an optical one of 0.75 eV. A zero can also be false where the real crystal has a lower symmetry."}, "structure": {"cell": {"a": 2.898, "b": 28.995, "c": 2.868}, "sites": [["Ag", "4i", 0, 0.2087, 0], ["Au", "4i", 0, 0.0621, 0], ["Au", "4j", 0, 0.3625, 0.5], ["Zn", "2c", 0.5, 0, 0.5]], "relaxed_in": "r²SCAN", "starting_structure": "a calculated one from the Alexandria database"}, "values": {"band_gap_eV": 0.0, "band_gap_with_spin_orbit_eV": null}, "ground_state": {"method": "r²SCAN", "program": "dft", "energy_above_hull_meV_per_atom": 60, "band_gap_eV": 0.0, "band_gap_with_spin_orbit_eV": 0.0, "magnetic_order": "none"}, "notes_on_the_results": {"notes": ["HSE06 with spin–orbit coupling wasn't run, since so plain a metal would have no gap with it either."]}, "run_times": {"this_property": ["HSE06 single point with band energies (7 atoms, 108 k-points, bands at 10 k-points): 16 s on 16 vCPUs (Intel Xeon)."]}}